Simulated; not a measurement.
{"formula": "CaV4O8", "space_group": "C2/m", "property": "magnetic ordering temperature, exchange couplings and magnons", "method": {"name": "r²SCAN+U (U = 1 eV on V) fit to collinear orders' energies, with a classical Monte Carlo", "program": "The DFT code and UppASD 6.0.2", "known_error": "On oxides and fluorides with a U it was mostly too low, and came within a quarter of the measured ordering temperature for 7 of 9 in our first test but only 1 of 11 in a second, where it gave 0.1 to 2 times the measured one, and it was far too high for a ferromagnetic iodide."}, "notes": ["These values belong to the calculated collinear order, which may well not be the real one, and another order would have others.", "The couplings are from the energies of collinear orders, with the relaxed crystal held. 25 runs were made, in cells of up to 26 atoms. The k-meshes have 54 to 108 points.", "The Curie–Weiss temperature is much rougher than an ordering temperature, and can have the wrong sign where couplings compete.", "A coupling's neighbours are the number of such pairs that an atom of its first site has, on average.", "With a U the couplings and magnons may still be too strong. Classical spins order too low, which can hide that in the temperature.", "An element's sites are numbered as they come in the structure.", "The remaining notes are on the crystal's structure and ground state.", "In our tests on oxides, the gap in r²SCAN with a U missed measured ones by 0.5 eV on average, and was about as often too wide as too narrow.", "r²SCAN+U can choose the wrong magnetic order, or give one to a crystal that really has none."], "caution": "Some of these results are doubtful; see the notes after them.", "values": {"curie_temperature_K": 43, "mean_field_temperature_K": 134, "curie_weiss_temperature_K": 99, "model_keeps_the_order": true, "magnon_bandwidth_meV": 105, "mean_spins_with_what_they_induce_μB": {"V1": 2.0, "V2": 1.0}, "chief_couplings": [{"pair": "V1–V1", "distance_Å": 2.86, "neighbours": 1, "J_meV": 1.3}, {"pair": "V1–V1", "distance_Å": 3.07, "neighbours": 1, "J_meV": 4.5}, {"pair": "V1–V1", "distance_Å": 5.02, "neighbours": 2, "J_meV": 0.3}, {"pair": "V1–V1", "distance_Å": 5.83, "neighbours": 4, "J_meV": -2.5}, {"pair": "V1–V2", "distance_Å": 2.87, "neighbours": 2, "J_meV": 10.7}, {"pair": "V1–V2", "distance_Å": 2.98, "neighbours": 2, "J_meV": 5.5}, {"pair": "V1–V2", "distance_Å": 5.02, "neighbours": 2, "J_meV": 0.8}, {"pair": "V1–V2", "distance_Å": 5.2, "neighbours": 2, "J_meV": 0.46}, {"pair": "V2–V2", "distance_Å": 3.01, "neighbours": 2, "J_meV": 3.3}, {"pair": "V2–V2", "distance_Å": 4.86, "neighbours": 1, "J_meV": -1.2}, {"pair": "V2–V2", "distance_Å": 5.23, "neighbours": 1, "J_meV": -0.6}, {"pair": "V2–V2", "distance_Å": 5.92, "neighbours": 2, "J_meV": -1.0}]}, "structure": {"cell": {"a": 10.045, "b": 5.923, "c": 7.488, "beta": 132.26}, "sites": [["Ca", "2a", 0, 0, 0], ["V", "4h", 0, 0.2411, 0.5], ["V", "4i", 0.2814, 0, 0.5439], ["O", "4i", 0.0074, 0, 0.326], ["O", "4i", 0.512, 0, 0.6908], ["O", "8j", 0.2341, 0.2408, 0.313]], "relaxed_in": "r²SCAN+U (U = 1 eV on V)", "starting_structure": "a calculated one from the Alexandria database"}, "ground_state": {"method": "r²SCAN+U", "program": "dft", "energy_above_hull_meV_per_atom": 90, "magnetic_order": "ferromagnetic", "kind_of_order_is_decided_in_this_method": false}, "notes_on_the_results": {"notes": ["They are fitted to E = −Σ J e·e over pairs of unit vectors, so a positive J favours parallel spins. There are 16 couplings, out to 5.9 Å, which take in those of longer bonds. Of the couplings, 4 are too small to tell from none, and taken as none. The fit misses the energies by 0.11 meV per spin, where those energies span 35 meV per spin.", "All of one atom's couplings add up to: V1 +31.4, V2 +37.8 meV.", "In the model this order is stable against every small turn, so no spiral, canting or other order lies lower.", "In one direction its order has next to no stiffness, since its layers or chains are hardly coupled or since couplings cancel, and a lone layer or chain of such spins never quite orders. So the Monte Carlo's figure is only an estimate: the temperature at which the order spreads across the finite sample that was simulated, or across one of its layers. Whether and where the real crystal orders would depend on its anisotropy and on quantum fluctuations, which are left out.", "The magnons are from linear spin-wave theory without anisotropy, and some spins twist almost freely, at least in one direction, so no stiffness is given for the long waves.", "With the same couplings, quantum spins that all had one S would have mean-field and Curie–Weiss temperatures (S + 1)/S times as large as these classical ones. But the model's moments differ in size, and if the real spins do too, no such factor holds.", "The remaining notes are on the crystal's structure and ground state.", "The magnetic order is undecided, since the lowest states are too close to rank with confidence."]}, "run_times": {"this_property": ["r²SCAN+U single point, 22 runs (spin-polarised): from 14 s to 44 s (both of those: 26 atoms, 64 k-points) on 16 vCPUs (AMD EPYC), summing to 8.4 min.", "r²SCAN+U single point, 3 runs (13 atoms, 108 k-points, spin-polarised): 18 to 38 s each on 4 vCPUs (AMD EPYC), summing to 83 s.", "UppASD, classical Heisenberg Monte Carlo temperature scan with the model's ground state and spin waves (4 spins and 30 couplings per cell, supercells of some thousands of spins): 54 s on 16 vCPUs (AMD EPYC).", "Together these used 2.6 vCPU-hours."]}}